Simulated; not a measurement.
{"formula": "XeTe4O4F20", "space_group": "P-1", "property": "electric field gradients and quadrupole couplings", "method": {"name": "r²SCAN+rVV10", "program": "dft", "known_error": "In our tests on 74 crystals, 83 quadrupole couplings of various elements lay typically 10% from the measured ones, and within 25% four times in five, though small ones can be far off."}, "notes": ["The gradients are for atoms at rest. Vzz is the tensor's principal value of largest size. A coupling is the size of eQVzz/h, for the isotope's tabulated quadrupole moment Q (Stone, IAEA, INDC(NDS)-0833, 2021). A site's number counts its element's sites in the structure's order.", "Spin–orbit coupling is left out, which can move the gradients at and beside Xe and Te. In our tests it moved some heavy elements' by next to nothing, and Bi's in Bi₂Se₃ by over half.", "The remaining notes are on the crystal's structure and ground state.", "In a crystal of molecules, the gap in r²SCAN+rVV10 was typically 35 to 45% narrower than by G₀W₀ in our tests."], "structure": {"cell": {"a": 5.355, "b": 8.345, "c": 9.987, "alpha": 109.59, "beta": 98.42, "gamma": 90.85}, "sites": [["Xe", "1a", 0, 0, 0], ["Te", "2i", 0.2333, 0.3996, 0.2559], ["Te", "2i", 0.2647, 0.0994, 0.7362], ["O", "2i", 0.2382, 0.9602, 0.85], ["O", "2i", 0.2731, 0.1678, 0.1513], ["F", "2i", 0.0587, 0.9718, 0.3634], ["F", "2i", 0.0835, 0.6108, 0.8521], ["F", "2i", 0.0862, 0.3397, 0.3897], ["F", "2i", 0.1295, 0.2771, 0.8671], ["F", "2i", 0.1972, 0.6237, 0.3592], ["F", "2i", 0.2999, 0.2368, 0.6295], ["F", "2i", 0.3977, 0.925, 0.6046], ["F", "2i", 0.3803, 0.4738, 0.1294], ["F", "2i", 0.4133, 0.8214, 0.1633], ["F", "2i", 0.4506, 0.5907, 0.639]], "relaxed_in": "r²SCAN+rVV10", "starting_structure": "a calculated one from the Materials Cloud three-dimensional crystals database, as copied in the data set Massive Atomic Diversity"}, "values": {"sites": {"Xe": {"Vzz_1e21_V_per_m2": -220, "asymmetry": 0.02, "isotope": "131Xe", "quadrupole_coupling_size_MHz": 606, "highest_NQR_line_MHz": 303}, "Te1": {"Vzz_1e21_V_per_m2": -6.35, "asymmetry": 0.49}, "Te2": {"Vzz_1e21_V_per_m2": -7.94, "asymmetry": 0.07}, "O1": {"Vzz_1e21_V_per_m2": 14.9, "asymmetry": 0.74, "Vzz_axis": "at 29° to its shortest bond (to Te)", "isotope": "17O", "quadrupole_coupling_size_MHz": 9.24, "highest_NQR_line_MHz": 2.55}, "O2": {"Vzz_1e21_V_per_m2": 15.3, "asymmetry": 0.72, "Vzz_axis": "at 28° to its shortest bond (to Te)", "isotope": "17O", "quadrupole_coupling_size_MHz": 9.48, "highest_NQR_line_MHz": 2.62}, "F1": {"Vzz_1e21_V_per_m2": 19.6, "asymmetry": 0.03}, "F2": {"Vzz_1e21_V_per_m2": 18.8, "asymmetry": 0.04}, "F3": {"Vzz_1e21_V_per_m2": 20.0, "asymmetry": 0.03}, "F4": {"Vzz_1e21_V_per_m2": 18.7, "asymmetry": 0.06}, "F5": {"Vzz_1e21_V_per_m2": 20.4, "asymmetry": 0.04}, "F6": {"Vzz_1e21_V_per_m2": 20.6, "asymmetry": 0.01}, "F7": {"Vzz_1e21_V_per_m2": 20.2, "asymmetry": 0.01}, "F8": {"Vzz_1e21_V_per_m2": 19.9, "asymmetry": 0.02}, "F9": {"Vzz_1e21_V_per_m2": 19.4, "asymmetry": 0.02}, "F10": {"Vzz_1e21_V_per_m2": 20.0, "asymmetry": 0.02}}}, "ground_state": {"method": "r²SCAN+rVV10", "program": "dft", "energy_above_hull_meV_per_atom": 125, "magnetic_order": "none"}, "notes_on_the_results": {"notes": ["By Löwdin's projections, O1's p orbital along the axis of Vzz holds 1.39 electrons, and the two across it 1.78 each on average; O2's p orbital along the axis of Vzz holds 1.39 electrons, and the two across it 1.78 each on average. These counts move charge from anions to cations, so they compare only between sites with like neighbours, and to about 0.03 electron. In our tests such counts followed large changes of a gradient, but not always those of about 10%."]}, "run_times": {"this_property": ["r²SCAN+rVV10 single point with electric field gradients (29 atoms, 96 k-points): 30 s on 16 vCPUs (Intel Xeon).", "r²SCAN+rVV10 single point (29 atoms, 96 k-points): 42 s on 16 vCPUs (Intel Xeon).", "Together these used 19 vCPU-minutes."]}}